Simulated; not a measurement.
{"series": "Capture at the levels of N_As–Sn_Ga in zinc-blende GaAs", "what_changes": "the charge", "about": "These values are gathered from the members' own records, and the series may have further members that aren't given here. A pair of members is compared in the methods that have both. The methods disagree on it if two put it in opposite orders, each by more than any stated margin, and it's otherwise too close to tell if one is within that margin. Signs are counted likewise. A percentage is null where the mean size is within the margin. Agreement between methods doesn't show that they're right.", "quantities": [{"quantity": "the level above the valence band, in eV", "methods_and_checks": ["DFT, in supercells of 120 to 224 sites, with the screened hybrid HSE06, r²SCAN with 1/ε∞ of exact exchange (DD-r²SCAN), the middle-range hybrid HISS and plain r²SCAN. Each has its own band edges and its own curves, along the line between the two charges' minima. A small v is a vacancy. HSE06's levels passed their lab check, missing 55 measured ones, mostly in Si, Ge and GaN, by 0.13 eV on average (10% of the gap), while HISS's and r²SCAN's failed it. HSE06's differences within a host missed by 0.14 eV, nearly their own mean size, its only three in oxides were about 0.4 eV too shallow, and no gate oxide or silicon nitride was checked."], "members": [{"member": "(+1/0)", "note": "Its own record has further notes.", "HSE06": 1.02, "DD-r²SCAN": 0.96, "HISS": 1.22, "r²SCAN": 0.75}, {"member": "(0/-1)", "HSE06": 1.12, "DD-r²SCAN": 1.11, "HISS": 1.23, "r²SCAN": 0.92}], "agreement": {"margin": 0.03, "all methods": {"on_each_member's_sign": {"agree": 2, "disagree": 0}, "on_each_pair's_order": {"agree": 0, "disagree": 0}}, "DD-r²SCAN against HSE06": {"on_each_member's_sign": {"agree": 2, "disagree": 0}, "on_each_pair's_order": {"disagree": 0}, "mean_difference": -0.035, "mean_absolute_difference_as_percent_of_the_mean_size": 3.3, "mean_absolute_difference_in_changes_between_members_as_percent_of_their_mean_size": 50.0}, "HISS against HSE06": {"on_each_member's_sign": {"agree": 2, "disagree": 0}, "on_each_pair's_order": {"agree": 0, "disagree": 0}, "mean_difference": 0.155, "mean_absolute_difference_as_percent_of_the_mean_size": 14.5, "mean_absolute_difference_in_changes_between_members_as_percent_of_their_mean_size": 90.0}, "r²SCAN against HSE06": {"on_each_member's_sign": {"agree": 2, "disagree": 0}, "on_each_pair's_order": {"disagree": 0}, "mean_difference": -0.235, "mean_absolute_difference_as_percent_of_the_mean_size": 22.0, "mean_absolute_difference_in_changes_between_members_as_percent_of_their_mean_size": 70.0}}}, {"quantity": "the mean of the two charges' relaxation energies, in eV", "methods_and_checks": ["DFT, in supercells of 120 to 224 sites, with the screened hybrid HSE06, r²SCAN with 1/ε∞ of exact exchange (DD-r²SCAN), the middle-range hybrid HISS and plain r²SCAN. Each has its own band edges and its own curves, along the line between the two charges' minima. A small v is a vacancy. These missed their lab check: 20 in HSE06, mostly in GaN, were too large by 0.17 eV on average (53% of their mean), as an offset and not a factor, though changes within a host were good to 28%."], "members": [{"member": "(+1/0)", "note": "Its own record has further notes."}, {"member": "(0/-1)", "note": "r²SCAN's rests on an extended curve."}]}, {"quantity": "the classical barrier to capturing an electron, in eV, where the level is in the gap and the curves give one under 2.5", "methods_and_checks": ["DFT, in supercells of 120 to 224 sites, with the screened hybrid HSE06, r²SCAN with 1/ε∞ of exact exchange (DD-r²SCAN), the middle-range hybrid HISS and plain r²SCAN. Each has its own band edges and its own curves, along the line between the two charges' minima. A small v is a vacancy. These missed their lab check: half of 16 in HSE06 were 0.12 to 2.3 eV where the measured activation energy is under 0.09, so a high one doesn't show that the real capture is slow."], "members": [{"member": "(+1/0)", "note": "Its own record has further notes. HSE06's, DD-r²SCAN's, HISS's and r²SCAN's rest on an extended curve.", "HSE06": 0.05, "DD-r²SCAN": 0.09, "r²SCAN": 0.01}, {"member": "(0/-1)", "note": "HISS's rests on an extended curve.", "HSE06": 0.0, "DD-r²SCAN": 0.0, "HISS": 0.01, "r²SCAN": 0.05}]}, {"quantity": "the classical barrier to capturing a hole, in eV, where the level is in the gap and the curves give one under 2.5", "methods_and_checks": ["DFT, in supercells of 120 to 224 sites, with the screened hybrid HSE06, r²SCAN with 1/ε∞ of exact exchange (DD-r²SCAN), the middle-range hybrid HISS and plain r²SCAN. Each has its own band edges and its own curves, along the line between the two charges' minima. A small v is a vacancy. These missed their lab check: half of 16 in HSE06 were 0.12 to 2.3 eV where the measured activation energy is under 0.09, so a high one doesn't show that the real capture is slow."], "members": [{"member": "(+1/0)", "note": "Its own record has further notes. HSE06's, DD-r²SCAN's and HISS's rest on an extended curve."}, {"member": "(0/-1)", "note": "HSE06's, DD-r²SCAN's, HISS's and r²SCAN's rest on an extended curve."}]}]}